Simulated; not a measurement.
{"formula": "LaCu3Ru4O12", "space_group": "Im-3", "property": "vacancy", "of": {"defect": "Cu vacancy", "charge": 0}, "method": {"name": "r²SCAN supercell, relaxed in a fixed cell", "program": "dft", "known_error": "In 25 pure metals the vacancy's energy was 0.3 eV from the measured one on average and up to 1.1 eV off; no alloy or metallic compound was checked, and of magnetic compounds only two oxides, whose O vacancies were 0.3 and 0.9 eV too high."}, "notes": ["It is in a ferrimagnetic supercell of 80 atoms that repeats every 10.6 Å.", "The remaining notes are on the crystal's structure and ground state.", "r²SCAN binds monovalent Cu in oxides too weakly against divalent Cu and the metal, by about 0.1 eV for each Cu atom in our test against measurement. So it makes Cu₂O unstable against CuO and Cu, though the real one is stable.", "Without a U, r²SCAN can turn an insulating oxide or halide with moments into a metal.", "r²SCAN can give a metal moments that are too large, or that the real one lacks, and can choose the wrong order."], "caution": "Some of these results are doubtful; see the notes after them.", "values": {"formation_energy_with_its_atom_put_in_its_element_eV": 1.03, "the_same_with_no_atom_moved_eV": 1.72, "element_as": "fcc Cu (space group Fm-3m)", "change_of_net_moment_muB": 3.0}, "structure": {"cell": {"a": 7.471}, "sites": [["La", "2a", 0, 0, 0], ["Cu", "6b", 0, 0.5, 0.5], ["Ru", "8c", 0.25, 0.25, 0.25], ["O", "24g", 0, 0.1727, 0.3084]], "relaxed_in": "r²SCAN", "starting_structure": "a calculated one from the Materials Project"}, "ground_state": {"method": "r²SCAN", "program": "dft", "energy_above_hull_meV_per_atom": 9, "magnetic_order": "ferrimagnetic"}, "notes_on_the_results": {"notes": ["Relaxing moves the nearest atoms: 4 O by 0.13 Å outwards.", "A learned potential (PET-OMat) gave DFT its first guess, and found no other low minimum by pushing the atoms around this vacancy.", "The crystal lies above a mixture that has elemental Cu, so Cu's chemical potential in it may be above the element's, which would raise the energy by as much.", "The remaining notes are on the crystal's structure and ground state.", "The ground state leaves out spin–orbit coupling, which is strong on Ru, and can change or remove the moments, and with them the order and any gap."]}, "run_times": {"this_property": ["The learned potential PET-OMat, relaxations of a supercell with a vacancy (79 atoms, 1 defect position): 31 s on 16 vCPUs (AMD EPYC).", "r²SCAN relaxation in a fixed cell, 2 runs (3×3×3 k-mesh, spin-polarised): 57 s (79 atoms, 4 steps) and 58 s (80 atoms, 5 steps) on 16 vCPUs (AMD EPYC).", "r²SCAN single point, 3 runs (spin-polarised): from 17 s (20 atoms, 864 k-points) to 3.0 min (79 atoms, 6×6×6 k-mesh) on 16 vCPUs (AMD EPYC), summing to 4.0 min.", "r²SCAN single point (20 atoms, 108 k-points, spin-polarised): 14 s on 4 vCPUs (AMD EPYC).", "Together these used 1.7 vCPU-hours.", "Its runs, timed or not, include those on the perfect crystal, but not any shared ones behind its element's energy."]}}